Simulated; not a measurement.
{"formula": "NbNi12Sb3", "space_group": "P4/mmm", "property": "Bader charges", "method": {"name": "r²SCAN, with Bader's analysis of the density", "program": "our DFT code", "known_error": "In our tests on over 100 crystals, our DFT code's and VASP's mean charges of an element differed by 0.01 e in the median, and by about 0.3 e at most, in perchlorates, where our DFT code's match a calculation with all the electrons."}, "notes": ["Sites are numbered by element in the order of the structure's list, and are given only where an element's atoms differ by 0.05 e or more.", "A Bader charge is not an oxidation state: in a salt it's usually smaller, and in an alloy it also counts how the atoms share the space.", "Our own script averages the atoms' charges, and gives any maximum of the density on a bond between two like atoms of a non-metal or metalloid to those atoms.", "Electrons between the atoms, as in an electride, count as an atom's unless the density has a maximum there.", "The values leave out spin–orbit coupling."], "caution": "The crystal's structure or ground state is in some doubt; see the notes after the results.", "values": {"mean_charges_e": {"Nb": 1.28, "Ni": -0.17, "Sb": 0.26}, "charges_of_unlike_sites_e": {"Ni1": -0.36, "Ni2": -0.1, "Ni3": -0.11, "Ni4": -0.25, "Ni5": -0.09}, "mean_basin_volumes_Å3": {"Nb": 12.2, "Ni": 11.5, "Sb": 16.5}}, "structure": {"cell": {"a": 3.68, "c": 14.738}, "sites": [["Nb", "1a", 0, 0, 0], ["Ni", "1c", 0.5, 0.5, 0], ["Ni", "1d", 0.5, 0.5, 0.5], ["Ni", "2h", 0.5, 0.5, 0.247], ["Ni", "4i", 0, 0.5, 0.1196], ["Ni", "4i", 0, 0.5, 0.3739], ["Sb", "1b", 0, 0, 0.5], ["Sb", "2g", 0, 0, 0.2491]], "relaxed_in": "r²SCAN", "starting_structure": "a calculated one from the Alexandria database"}, "ground_state": {"method": "r²SCAN", "program": "our DFT code", "energy_above_hull_meV_per_atom": 38, "magnetic_order": "antiferromagnetic", "kind_of_order_is_decided_in_this_method": false}, "notes_on_the_results": {"notes": ["The remaining notes are on the crystal's structure and ground state.", "The magnetic order is undecided, since the lowest states are too close to rank with confidence. DFT often gives a metal weak moments that the real one lacks, so this one's may not be real."]}, "run_times": {"this_property": ["Our DFT code, r²SCAN single point with Bader charges (32 atoms, 648 k-points, spin-polarised): 7.9 min on 16 vCPUs (Intel Xeon)."]}}